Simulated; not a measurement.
{"formula": "Ag4CdSi2S7", "space_group": "Cc", "property": "point defect", "of": {"defect": "Cd vacancy"}, "method": {"name": "HSE06 supercell at one k-point, with the atoms held where r²SCAN left them after a search in PBEsol, and corrected for its size", "program": "VASP 6.6.1, with our DFT code for the band gap and the permittivities, and pydefect 0.10.1 for the correction", "known_error": "This sort of defect wasn't checked systematically, but donors' levels deeper than 0.1 eV were 0.3 eV from measured ones on average, and anion vacancies' 0.5 eV; it binds localised holes less deeply than our study in r²SCAN, by up to 2 eV in the widest gaps."}, "notes": ["Charges from +2 to −2 were calculated, in a supercell of 84 atoms whose images lie 10.6 Å apart. There, at one mean-value k-point, away from Γ, VASP relaxed 35 defect structures with PBEsol, and then, with r²SCAN, the best at each charge that the defect held. A relaxation stops, often at its first step in the second functional, once it is predicted to gain under 4 meV more in the first or 8 meV in the second, and that gain is counted. One that runs out of steps may have up to 50 meV left. The size correction (after Kumagai and Oba) uses a static permittivity of 9.4 to 9.5 by axis.", "Only the nearest neighbours are listed, so longer bonds may be left out.", "The remaining notes are on the crystal's structure and ground state.", "r²SCAN puts Cu's and Ag's filled d levels too high, so such a compound's gap is typically 0.6 to 1.1 eV too narrow, and can close."], "caution": "Some of these results are doubtful; see the notes after them.", "structure": {"cell": {"a": 17.219, "b": 6.712, "c": 10.566, "beta": 93.35}, "sites": [["Ag", "4a", 0, 0.1034, 0], ["Ag", "4a", 0.0675, 0.2875, 0.3618], ["Ag", "4a", 0.219, 0.3033, 0.077], ["Ag", "4a", 0.2705, 0.1688, 0.46], ["Cd", "4a", 0.426, 0.1659, 0.1719], ["Si", "4a", 0.1362, 0.1856, 0.7157], ["Si", "4a", 0.3457, 0.3276, 0.7883], ["S", "4a", 0.0475, 0.3237, 0.8185], ["S", "4a", 0.1088, 0.1121, 0.1717], ["S", "4a", 0.1591, 0.3472, 0.5535], ["S", "4a", 0.2416, 0.1769, 0.8528], ["S", "4a", 0.3173, 0.3661, 0.2633], ["S", "4a", 0.3861, 0.1952, 0.6218], ["S", "4a", 0.4312, 0.2795, 0.9381]], "relaxed_in": "r²SCAN", "starting_structure": "a guess, made by putting other elements into another crystal's structure, and relaxing or resizing it with learned potentials"}, "values": {"host_band_gap_eV": 2.38, "stable_charges": [0, -1, -2], "further_charges_may_be_stable": true, "transition_levels": [{"charges": "0/-1", "above_valence_band_eV": null, "below_conduction_band_eV": null}, {"charges": "-1/-2", "above_valence_band_eV": 0.55, "below_conduction_band_eV": 1.83}]}, "ground_state": {"method": "r²SCAN", "program": "our DFT code", "energy_above_hull_meV_per_atom": 5, "magnetic_order": "none"}, "notes_on_the_results": {"notes": ["VASP then ran HSE06 on five of the defect's structures and on the perfect cell, with the atoms held. Those are the states that were stable in r²SCAN or might become so, and the hybrid hasn't tested any other charge. The valence-band top is the perfect cell's highest level, moved by r²SCAN's step from its k-point to the true top, and the gap of 2.4 eV is HSE06's by our DFT code.", "A carrier that is widely spread in r²SCAN isn't shown to be localised in the hybrid. In so small a cell its exchange with itself and the size correction then make its level too deep, so that isn't settled. In our tests such acceptors came out 0.15 to 0.35 eV deeper than measured.", "A charge of +2 isn't counted, since its last carriers may belong to the host, and stay near the defect only in so small a cell. But it may be a real state of the defect.", "As the Fermi level rises through the gap, the defect's charge seems to go from +2 to 0, then −1, then −2. (+2/0) isn't settled, and came out 0.23 eV above the valence-band top and 2.15 eV below the conduction-band bottom. It takes more than one electron at once, and there the charge +1 lies at most 0.23 eV higher (which is what a free hole adds to the charge of 0), so the size of any negative U isn't known. (0/−1) isn't settled, and came out 0.26 eV above the valence-band top and 2.12 eV below the conduction-band bottom. (−1/−2) lies 0.55 eV above the valence-band top and 1.83 eV below the conduction-band bottom.", "Counting from the valence-band top, the study from r²SCAN's energies, in the same gap, has (+2/0) not settled; (0/−1) not settled; (−1/−2) at 0.73 eV. That study's energy at a charge of −1 isn't plain r²SCAN's, whose self-interaction tends to spread a carrier. The trapped hole's energy is taken from its orbital, as calculated in the same structure without that carrier. Not all of that study's levels are settled.", "At a charge of −2, its 4 nearest S (at first 2.53 to 2.59 Å away) move about 0.15 Å inwards. At a charge of −1, with one unpaired electron and 47% of the atoms' spin on two S and one Ag, its 4 nearest S (at first 2.53 to 2.59 Å away) move about 0.2 Å inwards. At a charge of 0, one S atom nearby moves 1.1 Å, and then has 1 S at 2.12 Å, 1 Si at 2.27 Å and 1 Ag at 2.52 Å, while 2 other S atoms move 0.7 to 0.9 Å. At a charge of +2, one S atom nearby moves 3.2 Å, into the empty site, and then has 1 S at 2.00 Å.", "With self-interaction taken out, the study in r²SCAN traps a hole 0.73 eV from the valence-band top, at a charge of −1. Methods can differ by half an eV or more on such a carrier, even on one structure.", "At a charge of 0 or above, the vacancy's holes can bond the anions around it in many ways. So further starting structures brought those anions together, or moved one towards the empty site. The most promising new structures, if any, were also relaxed in r²SCAN, and count where it finds them clearly lower. A still lower one isn't ruled out. That near the valence-band top, and at so high a charge, (+2/0) may not lie in the gap at all, given the error of the correction for the cell's size.", "The study in r²SCAN has these doubts, which the hybrid hasn't tested. With the Fermi level at the conduction-band bottom, Ag on Cd's site and a distant vacancy of Ag together cost 0.6 eV less, so there this vacancy may turn into such a pair."]}, "run_times": {"this_property": ["Our DFT code, r²SCAN single point (28 atoms, 24 k-points): 44 s on 4 vCPUs (AMD EPYC).", "Our DFT code, HSE06 single point with band energies (28 atoms, 30 k-points, bands at 2 k-points): 7.4 min on 32 vCPUs (AMD EPYC).", "Our DFT code, r²SCAN single point with band energies (28 atoms, 36 k-points, bands at 4 k-points): 16 s on 16 vCPUs (AMD EPYC).", "Our DFT code, r²SCAN DFPT Γ-point phonons, permittivity and Born charges with their ground state (28 atoms, 24 k-points, further k-points of its own for the field's response): 5.5 min on 16 vCPUs (AMD EPYC).", "pydefect, finite-size charge corrections, 41 runs: 2 to 8 s each on 4 vCPUs, summing to 99 s.", "Its runs, timed or not, include those on the perfect crystal, and the semilocal search for the defect's structures."]}}